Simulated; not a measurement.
{"formula": "Co2NiPd8", "space_group": "C2/m", "property": "electric field gradients and quadrupole couplings", "method": {"name": "r²SCAN", "program": "our DFT code", "known_error": "These runs use our DFT code's usual PAW data, as the ground state did."}, "notes": ["The gradients are for atoms at rest. Vzz is the tensor's principal value of largest size. A coupling is the size of eQVzz/h, for the isotope's tabulated quadrupole moment Q (Stone, IAEA, INDC(NDS)-0833, 2021). A site's number counts its element's sites in the structure's order.", "The gradients are those of the magnetic state, whose order, uneven filling of the orbitals or slight distortion can give a site a gradient or an asymmetry that the structure's symmetry forbids. Where it makes a site's atoms differ, the largest is given. An NQR line leaves out the hyperfine field of that order, which would split it.", "The remaining notes are on the crystal's structure and ground state.", "r²SCAN puts the magnetic metals Cr, Fe and Co too low in energy beside many of their compounds, so one that has been made can seem unstable, most of all where that element is among its competing phases.", "r²SCAN can give a metal moments that are too large, or that the real one lacks, and can choose the wrong order."], "caution": "Some of these results are doubtful; see the notes after them.", "structure": {"cell": {"a": 13.732, "b": 3.887, "c": 6.011, "beta": 104.9}, "sites": [["Co", "4i", 0.2731, 0, 0.364], ["Ni", "2a", 0, 0, 0], ["Pd", "4i", 0.0965, 0, 0.4561], ["Pd", "4i", 0.1797, 0, 0.917], ["Pd", "4i", 0.3589, 0, 0.8063], ["Pd", "4i", 0.4536, 0, 0.2682]], "relaxed_in": "r²SCAN", "starting_structure": "a calculated one from the Alexandria database"}, "values": {"sites": {"Co": {"Vzz_1e21_V_per_m2": 3.65, "asymmetry": 0.92, "Vzz_axis": "at 47° to its shortest bond (to Pd)", "isotope": "59Co", "quadrupole_coupling_size_MHz": 37.1, "highest_NQR_line_MHz": 7.23}, "Ni": {"Vzz_1e21_V_per_m2": 2.49, "asymmetry": 0.26, "isotope": "61Ni", "quadrupole_coupling_size_MHz": 9.76, "highest_NQR_line_MHz": 4.93}, "Pd1": {"Vzz_1e21_V_per_m2": 2.69, "asymmetry": 0.44, "isotope": "105Pd", "quadrupole_coupling_size_MHz": 42.9, "highest_NQR_line_MHz": 12.4}, "Pd2": {"Vzz_1e21_V_per_m2": -1.05, "asymmetry": 0.98, "isotope": "105Pd", "quadrupole_coupling_size_MHz": 16.7, "highest_NQR_line_MHz": 4.44}, "Pd3": {"Vzz_1e21_V_per_m2": 2.27, "asymmetry": 0.93, "isotope": "105Pd", "quadrupole_coupling_size_MHz": 36.3, "highest_NQR_line_MHz": 9.72}, "Pd4": {"Vzz_1e21_V_per_m2": 0.54, "asymmetry": 0.87, "isotope": "105Pd", "quadrupole_coupling_size_MHz": 8.7, "highest_NQR_line_MHz": 2.35}}}, "ground_state": {"method": "r²SCAN", "program": "our DFT code", "energy_above_hull_meV_per_atom": 27, "magnetic_order": "ferromagnetic"}, "notes_on_the_results": {"notes": ["The gradient at Pd1, Pd2, Pd3 and Pd4 is what is left of large parts that cancel. In our repeats of gradients over 0.3 × 10²¹ V/m² that passed our other checks, our DFT code's and VASP's sizes differed by over a quarter at 3 of 36 sites of Pd.", "The gradient at Ni is less sure than the known error says. In our repeats of gradients over 0.3 × 10²¹ V/m² that passed our other checks, our DFT code's and VASP's sizes differed by over a quarter at 17 of 48 sites of Ni, against 4% of the sites of most other elements.", "At Ni, Pd1, Pd2, Pd3 and Pd4, a coarser mesh of k-points may change the gradient by up to a quarter, or by 0.04 × 10²¹ V/m² where it is small.", "Where the asymmetry is near 1, Vzz's sign and axis say little."]}, "run_times": {"this_property": ["Our DFT code, r²SCAN single point with electric field gradients (11 atoms, 1,375 k-points, spin-polarised): 2.6 min on 16 vCPUs (Intel Xeon).", "Our DFT code, r²SCAN single point with electric field gradients on a coarser k-mesh as a check (11 atoms, 600 k-points, spin-polarised): 87 s on 16 vCPUs (Intel Xeon).", "Together these used 64 vCPU-minutes."]}}